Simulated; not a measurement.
{"formula": "WFe2B4", "space_group": "Immm", "property": "plasma frequency and Fermi velocity", "method": {"name": "r²SCAN", "program": "The DFT code and BoltzTraP2 26.3.1", "known_error": "In our tests on 28 metals, its plasma frequencies missed the measured ones by 13% in the median and were mostly too high, most of all in the magnets Fe and FeSn, at 1.7 and 2.6 times the measured."}, "notes": ["BoltzTraP2 interpolated the bands from 533 irreducible k-points. The sums over the Fermi surface are at 300 K, without spin–orbit coupling, averaged over magnetic domains. The plasma frequency is Drude's, unscreened. All electrons are taken to have one mean free path λ, which isn't calculated. Correlations that make electrons heavier are left out.", "These are the figures of the magnetic order that is given, and can change much with that order.", "The remaining notes are on the crystal's structure and ground state.", "r²SCAN puts the magnetic metals Cr, Fe and Co too low in energy beside many of their compounds, so one that has been made can seem unstable, most of all where that element is among its competing phases.", "r²SCAN can give a metal moments that are too large, or that the real one lacks, and can choose the wrong order."], "caution": "The crystal's structure or ground state is in some doubt; see the notes after the results.", "values": {"plasma_frequency_eV": 3.65, "rms_fermi_velocity_1e5_m_per_s": 3.76, "resistivity_times_mean_free_path_1e-16_ohm_m2": 14.6, "lowest_plasma_frequency_eV": 2.98, "highest_plasma_frequency_eV": 4.16, "resistivity_times_mean_free_path_along_best_axis_1e-16_ohm_m2": 10.6, "resistivity_times_mean_free_path_along_worst_axis_1e-16_ohm_m2": 21.9}, "structure": {"cell": {"a": 2.967, "b": 3.11, "c": 12.685}, "sites": [["W", "2a", 0, 0, 0], ["Fe", "4j", 0.5, 0, 0.184], ["B", "4i", 0, 0, 0.4271], ["B", "4j", 0.5, 0, 0.35]], "relaxed_in": "r²SCAN", "starting_structure": "a calculated one, made by putting other elements into a structure from the Materials Project or the Crystallography Open Database and relaxing it with the learned potential PET-OMat"}, "ground_state": {"method": "r²SCAN", "program": "dft", "energy_above_hull_meV_per_atom": 56, "magnetic_order": "antiferromagnetic"}, "notes_on_the_results": {"notes": ["The plasma frequency is 4.16 eV along a, 3.71 along b and 2.98 along c, with a root mean square of 3.65. On their own k-mesh, these sums have 0.30 states per eV and atom at the Fermi level.", "The resistivity times λ is 10.6 × 10⁻¹⁶ Ω m² along a, 15.2 along b and 21.9 along c, with a harmonic mean of 14.6.", "The remaining notes are on the crystal's structure and ground state.", "In its magnetic order, a distortion strains the crystal by up to 0.2%, which is averaged out in the structure that is given."]}, "run_times": {"this_property": ["r²SCAN single point with band energies, 3 runs (14 atoms, 864 k-points, spin-polarised): from 26 s (bands at 176 k-points) to 32 s (bands at 320 k-points) on 16 vCPUs (AMD EPYC), summing to 90 s.", "BoltzTraP2, band interpolation and Boltzmann transport, 2 runs (14 atoms, 12 bands): 6 s (176 irreducible k-points) and 6 s (533 irreducible k-points) on 4 vCPUs (AMD EPYC).", "Together these used 25 vCPU-minutes."]}}